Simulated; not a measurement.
{"formula": "Ca2LaNi4Al2", "space_group": "C2/m", "property": "relaxed structure and formation energy", "method": {"name": "r²SCAN", "program": "dft", "known_error": "On alloys and other crystals with few anions or none in our tests, it missed measured formation enthalpies by 0.05 eV per atom and volumes by 1.5% on average. Its competing phases and elements may have used any of our builds. Put on one zero, their energies agreed within 0.13 meV per atom in nine of ten, but about one magnetic run in fifty ended in another state."}, "notes": ["A learned potential took the relaxation's first steps, and DFT finished it. No distortion of lower symmetry was looked for, except any that an order of spins or orbitals brings, so the crystal may be unstable against one.", "The hull is built from a list of measured and predicted phases of these elements, in the same method. Most of those were relaxed by a learned potential and then loosely by DFT, which in a few left the potential's cell as it was.", "In our tests the cohesive energies of 22 transition metals missed by 0.4 eV per atom on average, and a compound carries its elements' errors in proportion.", "The states at the Fermi level are averaged over about 0.1 eV.", "A label such as Ni1 counts that element's sites, in the structure's order.", "The formation energy is relative to fcc Ca, double hcp La, ferromagnetic fcc Ni and fcc Al.", "Our list of phases has no other structure of this formula, so none was compared."], "structure": {"cell": {"a": 10.215, "b": 4.141, "c": 8.234, "beta": 100.09}, "sites": [["Ca", "4i", 0.3738, 0, 0.6117], ["La", "2a", 0, 0, 0], ["Ni", "4i", 0.0874, 0, 0.6448], ["Ni", "4i", 0.2597, 0, 0.9139], ["Al", "4i", 0.3229, 0, 0.2157]], "relaxed_in": "r²SCAN", "before_relaxation": {"source": "a calculated one from the Open Quantum Materials Database", "space_group": "C2/m", "cell": {"a": 10.167, "b": 4.155, "c": 8.272, "beta": 100.04}, "sites": [["Ca", "4i", 0.3735, 0, 0.6125], ["La", "2a", 0, 0, 0], ["Ni", "4i", 0.0866, 0, 0.6427], ["Ni", "4i", 0.2638, 0, 0.9137], ["Al", "4i", 0.3233, 0, 0.2161]]}}, "values": {"formation_energy_eV_per_atom": -0.372, "energy_above_hull_meV_per_atom": 29, "cohesive_energy_eV_per_atom": 4.14, "band_gap_eV": 0.0, "states_at_fermi_level_per_eV_per_atom": 0.6, "unenhanced_sommerfeld_coefficient_mJ_per_K2_per_mol_of_atoms": 1.41, "density_g_per_cm3": 4.92, "volume_Å3_per_atom": 19.05, "magnetic_order": "none", "dimensions_of_bonding": 3, "is_polar": false, "nearest_neighbours_Å": {"Ni–Al": 2.41, "La–Ni": 2.86, "Ca–Ni": 2.93}, "neighbours": {"Ca": "6 Ni (1 at 2.93, 3 at 2.99 and 2 at 3.03 Å), 4 Al (1 at 3.17, 1 at 3.21 and 2 at 3.37 Å) and 3 Ca (1 at 3.42 and 2 at 3.53 Å)", "La": "8 Ni (2 at 2.86, 4 at 3.19 and 2 at 3.20 Å) and 6 Al (4 at 3.44 and 2 at 3.46 Å)", "Ni1": "2 Al at 2.47 Å, 2 Ni at 2.58 and 2.72 Å, 5 Ca (3 at 2.99 and 2 at 3.03 Å) and 1 La at 3.20 Å", "Ni2": "3 Al (2 at 2.41 and 1 at 2.46 Å), 3 Ni (2 at 2.54 and 1 at 2.58 Å), 3 La (1 at 2.86 and 2 at 3.19 Å) and 1 Ca at 2.93 Å", "Al": "5 Ni (2 at 2.41, 1 at 2.46 and 2 at 2.47 Å), 4 Ca (1 at 3.17, 1 at 3.21 and 2 at 3.37 Å) and 3 La (2 at 3.44 and 1 at 3.46 Å) [icosahedron]"}, "shortest_distances_of_other_pairs_Å": {"Ca–La": 3.84}, "lowest_mixture_of_other_formulas": [{"formula": "LaNi4Al", "space_group": "Cmmm", "share_of_atoms": 0.333, "formation_energy_eV_per_atom": -0.419, "structure_is_from": "the Materials Project"}, {"formula": "NiAl", "space_group": "Pm-3m", "share_of_atoms": 0.222, "formation_energy_eV_per_atom": -0.676, "structure_is_from": "the Materials Project"}, {"formula": "LaNi2Al", "space_group": "R-3m", "share_of_atoms": 0.222, "formation_energy_eV_per_atom": -0.5, "structure_is_from": "Alexandria"}, {"formula": "Ca", "share_of_atoms": 0.222}], "energy_above_that_mixture_meV_per_atom": 29}, "notes_on_the_results": {"notes": ["No lower state came from starting with parallel or opposed spins."]}, "run_times": {"relaxation_and_ground_state": ["The learned potential PET-OMat, first guess at the structure, which DFT may not use (9 atoms): 8 s on 4 vCPUs (Intel Xeon).", "r²SCAN single point, 3 runs (9 atoms): from 13 s (200 k-points, light settings) to 18 s (60 k-points, spin-polarised) on 4 vCPUs (AMD EPYC), summing to 46 s.", "r²SCAN single point, 9 runs: from 8 s to 19 s (both of those: 9 atoms, 200 k-points, spin-polarised, light settings) on 16 vCPUs (AMD EPYC), summing to 1.8 min.", "r²SCAN relaxation (9 atoms, 240 k-points, 6 steps): 16 s on 16 vCPUs (AMD EPYC).", "r²SCAN single point with band energies (9 atoms, 288 k-points, bands at 369 k-points): 14 s on 16 vCPUs (AMD EPYC).", "Together these used 40 vCPU-minutes."]}}